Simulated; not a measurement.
{"reaction": "Si(NMe2)3(StBu) → Si(NMe2)3(SH) + Me2C=CH2", "what": "Loss of an alkene from StBu in (tert-butanethiolato)tris(dimethylamino)silane, in the gas", "ligands": {"NMe2": "dimethylamido", "StBu": "tert-butanethiolato", "SH": "sulfanyl"}, "about": "Each species is calculated as one uncharged molecule in vacuum, in its lowest form found, whatever its form in a real solid, liquid or vapour. Molecules are chosen to fill series, and some have never been made.", "series": ["Loss of an alkene from StBu in M(NMe2)3(StBu), in the gas", "Loss of an alkene from X in Si(NMe2)3X, in the gas", "Loss of an alkene from StBu in Si(StBu)Z3, in the gas"], "method": {"program": "The DFT code, in Gaussian basis sets, with all electrons and scalar relativity (X2C).", "structures": "Shapes, conformers and spins were searched with the learned potential OrbMol-v2. The lowest few of each spin were then relaxed in PBE0-D3(BJ), which also gave the harmonic vibrations. That used x2c-TZVPPall on C and H, and the energies' basis on other atoms.", "energies": "Single points on those structures, each with a search for lower electronic states, in x2c-TZVPPall (quadruple zeta from K on) with added diffuse functions, and with no counterpoise correction. Open shells are unrestricted, and so is a singlet where that lowers it. Each species has the spin that is lowest in ωB97M-V, which is the main method. ωB97M(2) is a double hybrid.", "CCSD(T)": "On restricted Hartree–Fock orbitals, in x2c-TZVPPall, plus MP2's change on going to x2c-QZVPPall with added diffuse functions. Hf to Hg instead have cc-pwCVTZ-PP and cc-pwCVQZ-PP, with core potentials. The valence is correlated, with any shells just under it, and the rest is frozen. It isn't extrapolated to a complete basis.", "thermal_terms": "An ideal gas at 1 bar, of rigid rotors with PBE0-D3(BJ)'s unscaled harmonic vibrations. The entropy of modes under about 100 cm⁻¹ is damped by Grimme's formula. Only one conformer counts, so entropies and free energies of floppy molecules are rough. All the methods share these terms, and the spin–orbit shift.", "charges_and_bond_orders": "Intrinsic charges and spin populations come from the DFT code's own form of intrinsic atomic orbitals, and bond orders are Wiberg–Mayer indices in similar orbitals.", "spin_orbit_coupling": "Only degenerate radicals' first-order lowering is counted, from their PBE0 orbitals, or for a free atom from the DFT code's built-in PBE atom."}, "check_against_measurements": "This kind of step is unchecked, as the check had no such case. On 16 measured enthalpies of reductive elimination (of H2, CH4, SiH4 or a halogen, mostly from groups 13 and 14), ωB97M-V is off by a mean of 11 kJ/mol (3.7%), and passes the marks that were set beforehand.", "check_of_the_search": "Of 139 random reactions that were searched again, with 2.5 times the effort and other random starts, 0 of 263 species and 2 of 32 saddles came out over 4 kJ/mol lower. The largest fall in a barrier was 41 kJ/mol (13%). The reaction enthalpies moved by a mean of 0.1 kJ/mol (0.04%). That leaves out 1 whose repeat hadn't ended.", "products_less_reactants": {"enthalpy_at_298_K_kJ_per_mol": {"ωB97M-V": 66.6, "PBE0-D3(BJ)": 73.4, "r²SCAN-D4": 65.2, "ωB97M(2)": 69.4, "CCSD(T)": 66.8}, "agreement": "The 5 values agree on its sign. They span 8 kJ/mol, or 12% of ωB97M-V's.", "its_parts_kJ_per_mol": {"ωB97M-V electronic energy": 82.1, "spin–orbit shift": 0.0, "PBE0-D3(BJ) zero-point energy": -18.7, "heating to 298 K": 3.2}, "PBE0-D3(BJ)_entropy_at_298_K_J_per_mol_K": 205, "ωB97M-V_Gibbs_energy_at_1_bar_kJ_per_mol": {"298 K": 6, "500 K": -37, "700 K": -78}, "D3(BJ)_dispersion's_part_of_PBE0's_value_kJ_per_mol": 27.5}, "barrier": {"path": "One step, in the reactant's spin, in which a hydrogen moves from the alkyl group's second carbon to the ligand's donor atom, whose bond to that group breaks. No other mechanism was searched, and one may be faster.", "search": "It's the lowest found in 56 tries with the learned potential OrbMol-v2, refined in PBE0-D3(BJ). It was followed downhill to both sides in PBE0-D3(BJ) too.", "check_against_measurements": "This kind of step is unchecked, as the check had no such case. A check on 9 measured activation energies (of β-hydride elimination from alkyls of B, Al and Ga, and of the decay of SiH4, Si2H6 and GeH4) missed its marks, as only 5 gave a saddle in PBE0. With ωB97M-V added for such saddles, 9 of the same cases give one, and ωB97M-V is off by a mean of 10 kJ/mol (6.3%), and most on Si2H6, whose saddle lies under its products. Its changes between like molecules are 83% off, and too few are clear for a verdict.", "from_the_separate_reactants_to_the_saddle_without_tunnelling": {"enthalpy_at_298_K_kJ_per_mol": {"ωB97M-V": 222.8, "PBE0-D3(BJ)": 209.4, "r²SCAN-D4": 189.2, "ωB97M(2)": 231.5, "CCSD(T)": 234.0}, "agreement": "The 5 values agree on its sign. They span 45 kJ/mol, or 20% of ωB97M-V's.", "its_parts_kJ_per_mol": {"ωB97M-V electronic energy": 242.3, "spin–orbit shift": 0.0, "PBE0-D3(BJ) zero-point energy": -21.7, "heating to 298 K": 2.2}, "PBE0-D3(BJ)_entropy_at_298_K_J_per_mol_K": 22, "ωB97M-V_Gibbs_energy_at_1_bar_kJ_per_mol": {"298 K": 216, "500 K": 213, "700 K": 211}, "D3(BJ)_dispersion's_part_of_PBE0's_value_kJ_per_mol": -0.2}, "saddle_in_PBE0-D3(BJ)": {"imaginary_wavenumber_cm⁻¹": 990, "breaking": [{"bond": "C–H", "length_Å": 1.199, "order": 0.61}, {"bond": "S–C", "length_Å": 2.92, "order": 0.25}], "forming": [{"bond": "S–H", "length_Å": 1.987, "order": 0.22}], "moving_hydrogen's_intrinsic_charge_e": 0.25, "centre's_intrinsic_charge_e": 1.27, "atoms_Å": "Si 0.000 0.000 0.000; C -2.428 1.366 0.077; N -1.481 0.507 0.737; C -1.729 0.395 2.151; H -3.454 0.996 0.208; H -2.224 1.415 -0.993; H -2.403 2.393 0.473; H -1.650 1.367 2.661; H -1.016 -0.293 2.603; H -2.741 0.010 2.339; C 0.241 0.261 -2.820; N -0.432 -0.252 -1.665; C -1.578 -1.057 -1.994; H 0.580 -0.544 -3.492; H -0.415 0.908 -3.422; H 1.112 0.847 -2.528; H -1.303 -1.918 -2.621; H -2.048 -1.438 -1.087; H -2.335 -0.485 -2.551; C 0.876 2.546 -0.481; N 1.242 1.217 -0.058; C 2.393 1.218 0.806; H 1.690 3.020 -1.046; H 0.643 3.204 0.369; H -0.003 2.522 -1.128; H 2.587 0.208 1.168; H 2.254 1.866 1.684; H 3.283 1.583 0.274; C 3.267 -3.587 -0.016; C 2.577 -2.724 -0.991; C 3.204 -1.461 -1.409; C 1.378 -3.174 -1.591; S 0.714 -1.686 1.005; H 2.567 -4.245 0.497; H 3.961 -4.223 -0.586; H 3.844 -3.014 0.706; H 2.461 -0.727 -1.716; H 3.823 -1.691 -2.290; H 3.847 -1.040 -0.640; H 0.725 -2.709 -0.699; H 1.063 -2.670 -2.499; H 1.192 -4.245 -1.556"}}, "rates": {"method": "Transition-state theory for this one path, with no tunnelling or recrossing. It's capped where the step or its reverse would outrun the collisions of hard spheres 5 Å across. It's the forward rate alone, in the high-pressure limit, so a small molecule at a reactor's pressure can be far slower, and a surface far faster. The rates aren't checked against measurements, and an error of 10 kJ/mol changes one 8-fold at 300 °C. The methods share their entropies, whose error can be tenfold too, and isn't in the spread.", "200 °C": {"log10_of_the_rate_per_s": {"ωB97M-V": -10.6, "PBE0-D3(BJ)": -9.1, "r²SCAN-D4": -6.9, "ωB97M(2)": -11.6, "CCSD(T)": -11.8}, "spread_across_methods_in_powers_of_ten": 4.9, "in_ωB97M-V": {"set_by": "the saddle", "ΔH_kJ_per_mol": 223, "log10_of_the_prefactor_of_exp(−ΔH/RT)_per_s": 14.0}}, "300 °C": {"log10_of_the_rate_per_s": {"ωB97M-V": -6.3, "PBE0-D3(BJ)": -5.1, "r²SCAN-D4": -3.2, "ωB97M(2)": -7.1, "CCSD(T)": -7.3}, "spread_across_methods_in_powers_of_ten": 4.1, "in_ωB97M-V": {"set_by": "the saddle", "ΔH_kJ_per_mol": 223, "log10_of_the_prefactor_of_exp(−ΔH/RT)_per_s": 14.0}}, "400 °C": {"log10_of_the_rate_per_s": {"ωB97M-V": -3.3, "PBE0-D3(BJ)": -2.2, "r²SCAN-D4": -0.6, "ωB97M(2)": -3.9, "CCSD(T)": -4.1}, "spread_across_methods_in_powers_of_ten": 3.5, "in_ωB97M-V": {"set_by": "the saddle", "ΔH_kJ_per_mol": 223, "log10_of_the_prefactor_of_exp(−ΔH/RT)_per_s": 14.1}}}, "species": [{"species": "Si(NMe2)3(StBu)", "name": "(tert-butanethiolato)tris(dimethylamino)silane", "formula": "C10H27N3SSi", "spin": "singlet", "starts_relaxed": {"by the learned potential": 40, "by DFT, until clearly higher": 1}, "in_PBE0-D3(BJ)": {"bonds_to_the_centre": [{"ligand": "NMe2", "count": 3, "distances_Å": {"Si–N": 1.719}, "bond_order": 0.82, "relaxed_force_constant_N_per_m": 414, "ligand's_intrinsic_charge_e": -0.36}, {"ligand": "StBu", "count": 1, "distances_Å": {"Si–S": 2.15}, "bond_order": 0.89, "relaxed_force_constant_N_per_m": 211, "ligand's_intrinsic_charge_e": -0.24}], "angles_degrees": {"N–Si–N": [105, 111, 113], "N–Si–S": [100, 111, 118]}, "centre's_charge_e": {"intrinsic": 1.3, "Bader": 3.05}, "dipole_moment_D": 1.65, "highest_filled_level_eV": -5.97, "orbital_gap_eV": 5.7, "zero_point_energy_kJ_per_mol": 982.4, "entropy_at_298_K_J_per_mol_K": 620, "strongest_harmonic_infrared_bands_[cm⁻¹,km/mol]": [[642, 134], [1023, 366], [1330, 197], [2982, 424], [3017, 279]], "atoms_Å": "Si 0.000 0.000 0.000; C -1.803 1.608 1.301; N -1.264 0.282 1.131; C -2.054 -0.725 1.793; H -2.797 1.713 0.841; H -1.146 2.353 0.855; H -1.908 1.849 2.366; H -2.093 -0.542 2.874; H -1.626 -1.714 1.636; H -3.092 -0.735 1.428; C 0.093 -0.125 -2.809; N -0.630 -0.290 -1.576; C -1.903 -0.939 -1.760; H 0.293 -1.084 -3.306; H -0.481 0.489 -3.516; H 1.047 0.369 -2.636; H -1.793 -1.962 -2.147; H -2.448 -0.992 -0.819; H -2.522 -0.382 -2.476; C 0.733 2.474 -1.028; N 1.045 1.350 -0.181; C 2.140 1.625 0.716; H 1.566 2.706 -1.704; H 0.536 3.380 -0.437; H -0.150 2.271 -1.633; H 2.349 0.755 1.337; H 1.918 2.474 1.377; H 3.049 1.873 0.154; C 2.829 -3.539 0.594; C 2.038 -2.539 -0.240; C 2.994 -1.604 -0.961; C 1.143 -3.280 -1.219; S 1.011 -1.619 0.990; H 2.164 -4.207 1.143; H 3.457 -4.146 -0.065; H 3.474 -3.031 1.312; H 2.461 -0.853 -1.543; H 3.627 -2.178 -1.645; H 3.639 -1.085 -0.251; H 0.482 -3.968 -0.691; H 0.526 -2.589 -1.791; H 1.755 -3.858 -1.919"}}, {"species": "Si(NMe2)3(SH)", "name": "tris(dimethylamino)(sulfanyl)silane", "formula": "C6H19N3SSi", "spin": "singlet", "starts_relaxed": {"by the learned potential": 32, "by DFT, until clearly higher": 2}, "in_PBE0-D3(BJ)": {"bonds_to_the_centre": [{"ligand": "NMe2", "count": 3, "distances_Å": {"Si–N": 1.717}, "bond_order": 0.81, "relaxed_force_constant_N_per_m": 399, "ligand's_intrinsic_charge_e": -0.35}, {"ligand": "SH", "count": 1, "distances_Å": {"Si–S": 2.162}, "bond_order": 0.86, "relaxed_force_constant_N_per_m": 206, "ligand's_intrinsic_charge_e": -0.28}], "angles_degrees": {"N–Si–N": [106, 113], "N–Si–S": [104, 110, 112]}, "centre's_charge_e": {"intrinsic": 1.34, "Bader": 3.06}, "dipole_moment_D": 1.84, "highest_filled_level_eV": -6.22, "orbital_gap_eV": 5.92, "zero_point_energy_kJ_per_mol": 680.5, "entropy_at_298_K_J_per_mol_K": 535, "strongest_harmonic_infrared_bands_[cm⁻¹,km/mol]": [[1024, 377], [1334, 166], [2976, 159], [2984, 406], [3023, 182]], "atoms_Å": "Si 0.000 0.000 0.000; C -2.000 -1.899 0.173; N -1.095 -1.146 -0.658; C -1.557 -1.005 -2.017; H -2.989 -1.425 0.256; H -2.150 -2.904 -0.239; H -1.591 -2.008 1.177; H -1.684 -1.987 -2.489; H -0.833 -0.442 -2.608; H -2.525 -0.485 -2.076; C -0.497 0.002 2.751; N 0.371 -0.303 1.642; C 1.522 -1.087 2.017; H 0.037 0.573 3.520; H -1.348 0.598 2.421; H -0.885 -0.909 3.229; H 2.174 -1.243 1.158; H 1.237 -2.073 2.411; H 2.103 -0.577 2.795; C 2.348 1.042 -1.013; N 1.383 -0.029 -1.005; C 1.843 -1.213 -1.687; H 1.935 1.932 -0.539; H 2.625 1.307 -2.041; H 3.270 0.764 -0.483; H 1.091 -1.999 -1.632; H 2.047 -1.001 -2.744; H 2.774 -1.599 -1.248; S -0.846 1.989 0.032; H -1.463 1.849 -1.152"}}, {"species": "Me2C=CH2", "name": "isobutene", "formula": "C4H8", "smiles": "C=C(C)C", "spin": "singlet"}], "run_times": ["search over shapes, conformers and spins, with the learned potential OrbMol-v2, 3 runs (12 to 42 atoms): 18 to 311 s each on 4 vCPUs (AMD EPYC, Intel Xeon).", "PBE0-D3(BJ) relaxations and vibrations, in the DFT code, 2 runs (30 to 42 atoms): 328 to 548 s each on 16 vCPUs (AMD EPYC, Intel Xeon).", "single points in four functionals, with PBE0's charges and bond orders, in the DFT code, 3 runs (30 to 42 atoms): 198 to 856 s each on 16 vCPUs (AMD EPYC, Intel Xeon).", "PBE0-D3(BJ) relaxations and vibrations, in the DFT code (12 atoms): 16 s on 4 vCPUs (AMD EPYC).", "single points in four functionals, with PBE0's charges and bond orders, in the DFT code (12 atoms): 53 s on 4 vCPUs (AMD EPYC).", "CCSD(T) in a triple-zeta basis, and MP2 in a quadruple-zeta one, in the DFT code, 3 runs (30 to 42 atoms): 46 to 126 s each on one H200.", "CCSD(T) in a triple-zeta basis, and MP2 in a quadruple-zeta one, in the DFT code (12 atoms): 16 s on 8 vCPUs (AMD EPYC).", "search for the saddle point, with the learned potential OrbMol-v2 (42 atoms): 3,334 s on 4 vCPUs (AMD EPYC).", "PBE0-D3(BJ) saddle search and vibrations, in the DFT code (42 atoms): 1,257 s on 16 vCPUs (AMD EPYC)."]}